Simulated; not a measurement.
{"formula": "Sr3RhGe3", "space_group": "Cmcm", "property": "electric field gradients and quadrupole couplings", "method": {"name": "r²SCAN", "program": "dft", "known_error": "In our tests on 74 crystals, 83 quadrupole couplings of various elements lay typically 10% from the measured ones, and within 25% four times in five, though small ones can be far off."}, "notes": ["The gradients are for atoms at rest. Vzz is the tensor's principal value of largest size. A coupling is the size of eQVzz/h, for the isotope's tabulated quadrupole moment Q (Stone, IAEA, INDC(NDS)-0833, 2021). A site's number counts its element's sites in the structure's order."], "caution": "Some of these results are doubtful; see the notes after them.", "values": {"sites": {"Sr1": {"Vzz_1e21_V_per_m2": -2.07, "asymmetry": 0.46, "isotope": "87Sr", "quadrupole_coupling_size_MHz": 15.3, "highest_NQR_line_MHz": 2.5}, "Sr2": {"Vzz_1e21_V_per_m2": -4.32, "asymmetry": 0.31, "isotope": "87Sr", "quadrupole_coupling_size_MHz": 31.9, "highest_NQR_line_MHz": 5.27}, "Rh": {"Vzz_1e21_V_per_m2": -3.67, "asymmetry": 0.95}, "Ge1": {"Vzz_1e21_V_per_m2": -15.7, "asymmetry": 0.52, "Vzz_axis": "along a", "isotope": "73Ge", "quadrupole_coupling_size_MHz": 74.6, "highest_NQR_line_MHz": 12.2}, "Ge2": {"Vzz_1e21_V_per_m2": 13.4, "asymmetry": 0.35, "Vzz_axis": "towards a neighbouring Ge", "isotope": "73Ge", "quadrupole_coupling_size_MHz": 63.4, "highest_NQR_line_MHz": 10.5}}}, "structure": {"cell": {"a": 4.391, "b": 11.331, "c": 14.137}, "sites": [["Sr", "4c", 0, 0.0115, 0.25], ["Sr", "8f", 0, 0.2715, 0.602], ["Rh", "4a", 0, 0, 0], ["Ge", "4c", 0, 0.3087, 0.25], ["Ge", "8f", 0, 0.4402, 0.0854]], "relaxed_in": "r²SCAN", "starting_structure": "a calculated one from the Alexandria database"}, "ground_state": {"method": "r²SCAN", "program": "dft", "energy_above_hull_meV_per_atom": 120, "magnetic_order": "none"}, "notes_on_the_results": {"notes": ["By Löwdin's projections, Ge1's p orbital along the axis of Vzz holds 1.20 electrons, and the two across it 0.90 each on average; Ge2's p orbital along the axis of Vzz holds 0.77 electrons, and the two across it 1.09 each on average. These counts move charge from anions to cations, so they compare only between sites with like neighbours, and to about 0.03 electron. In our tests such counts followed large changes of a gradient, but not always those of about 10%.", "At Sr1, Sr2 and Rh, a coarser mesh of k-points may change the gradient by up to a quarter, or by 0.04 × 10²¹ V/m² where it is small.", "Where the asymmetry is near 1, Vzz's sign and axis say little."]}, "run_times": {"this_property": ["r²SCAN single point with electric field gradients, 2 runs (14 atoms): 28 s (288 k-points) and 29 s (576 k-points) on 16 vCPUs (Intel Xeon).", "r²SCAN single point (14 atoms, 288 k-points): 31 s on 16 vCPUs (Intel Xeon).", "Together these used 23 vCPU-minutes."]}}